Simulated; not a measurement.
{"formula": "CuFeO2", "space_group": "R-3m", "property": "the optical frequencies, with the atoms that move in each", "method": {"name": "lattice dynamics at Γ, starting from the crystal as relaxed in r²SCAN", "program": "our DFT code", "run_in": "r²SCAN", "as_run": ["Our DFT code calculated the vibrations at Γ from displacements in r²SCAN, for the relaxed crystal, in its magnetic order and averaged over that order's domains."], "in_general": "The harmonic frequencies at the zone centre of the primitive cell are calculated in the ground state's own method and magnetic order, for a metal or an insulator. They leave out the longitudinal shift, anharmonicity and the rest of the zone, so they can't show that a crystal is stable. Against 15 or more crystals' measurements, r²SCAN's and HSE06's highest frequency was typically 2 or 3% off, more if soft. Our DFT code gives the force constants, or VASP the forces on displaced atoms, from which our own scripts take them. The scripts impose the crystal's symmetry and the acoustic sum rule, and find the modes."}, "notes": ["Our DFT code calculated the vibrations at Γ from displacements in r²SCAN, for the relaxed crystal, in its magnetic order and averaged over that order's domains."], "structure": {"cell": {"a": 3.03, "c": 17.082}, "sites": [["Cu", "3a", 0, 0, 0], ["Fe", "3b", 0, 0, 0.5], ["O", "6c", 0, 0, 0.1067]], "relaxed_in": "r²SCAN", "starting_structure": "a measured one from the Crystallography Open Database"}, "values": {"lowest_optical_vibration_at_Γ_in_cm⁻¹": 123, "highest_vibration_at_Γ_without_the_longitudinal_shift_in_cm⁻¹": 675}, "notes_on_the_results": {"notes": ["Optical vibrations at Γ in cm⁻¹, each with the element that has the largest share of its kinetic energy: 123 (×2, 55% Cu), 306 (×2, 75% O), 321 (60% Fe), 333 (×2, 100% O), 616 (76% O), 675 (100% O). In a polar crystal these are the transverse frequencies.", "Each element's frequency in cm⁻¹, if one of its atoms moved in every primitive cell, all in step, with the other atoms held, as a root mean square over sites and directions: Cu 218, Fe 205 and O 430. That leaves out the forces between an atom and its own copies, the nearest 3.0 Å away, so an atom that moved alone could be far faster. The root mean square of all the frequencies at Γ, with the three acoustic ones as zero, is 339 cm⁻¹."]}, "run_times": {"this_calculation": ["Our DFT code, r²SCAN finite-difference Γ-point phonons with their ground state (16 atoms, 216 k-points, spin-polarised): 17 min on 16 vCPUs (AMD EPYC)."]}}